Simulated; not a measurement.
{"formula": "TaMnRuRh", "space_group": "F-43m", "property": "surface energy and work function", "of": {"face": "(1 0 0)", "termination": "half a plane of RuRh, with TaMn at 1.55 Å beneath it as cut"}, "method": {"name": "r²SCAN on a slab", "program": "dft", "known_error": "In our r²SCAN tests on four faces of Fe and Ni, work functions were 0.25 to 1.0 eV too low, and Fe's mean surface energy matched measurement; other magnets' are untested."}, "notes": ["The slab was started in the crystal's magnetic order, and no other was tried at the face.", "The surface stress is rough: in our test on one face of a metal, it went from 0.8 to 1.9 N/m with the mesh and the thickness.", "The moments are sizes, for each element's outermost atoms, however deep those lie. Each is within a sphere whose radius is about 0.4 of its atom's shortest bond, so a change in that bond at the face changes the value by that alone.", "The cut leaves half of one plane on each side, and a face that ends in a whole plane can have very different values.", "The cut breaks 20.8 Ru–Rh (3.10 Å), 10.4 Mn–Rh (2.68 Å), 10.4 Mn–Ru (2.68 Å), 10.4 Ta–Mn (3.10 Å), 10.4 Ta–Rh (2.68 Å) and 10.4 Ta–Ru (2.68 Å) bonds per nm², for the two new faces together.", "The slab is bare and stoichiometric. A learned potential (PET-OMat) chose its cut and starting positions, from which r²SCAN relaxed it. A reconstruction may have been missed, and no other thickness was tried.", "The values leave out spin–orbit coupling.", "The remaining notes are on the crystal's structure and ground state.", "r²SCAN can give a metal moments that are too large, or that the real one lacks, and can choose the wrong order."], "values": {"surface_energy_J_per_m2": 2.85, "work_function_eV": 3.96, "tensile_surface_stress_averaged_over_directions_N_per_m": 2.7, "outer_atoms_move_out_from_slab_middle_A": {"Ru": -0.23, "Rh": -0.21}, "moment_within_spheres_of_topmost_atoms_μB": {"Ru": 0.41, "Rh": 0.34, "Mn": 4.0}, "their_moment_within_spheres_in_the_crystal_μB": {"Ru": 0.47, "Rh": 0.46, "Mn": 3.97}}, "structure": {"cell": {"a": 6.198}, "sites": [["Ta", "4a", 0, 0, 0], ["Mn", "4b", 0.5, 0.5, 0.5], ["Ru", "4c", 0.25, 0.25, 0.25], ["Rh", "4d", 0.75, 0.75, 0.75]], "relaxed_in": "r²SCAN", "starting_structure": "a calculated one from the Alexandria database", "slab": {"atoms": 32, "thickness_A": 12.4, "surface_cell": {"a": 6.2, "b": 6.2, "gamma": 90.0}}}, "ground_state": {"method": "r²SCAN", "program": "dft", "energy_above_hull_meV_per_atom": 0, "magnetic_order": "ferromagnetic"}, "notes_on_the_results": {"notes": ["Another cut of this face gives 2.94 J/m², as the mean of its two sides."]}, "run_times": {"this_property": ["The learned potential PET-OMat, first guess at the structure, which DFT may not use (4 atoms): 7 s on 4 vCPUs (AMD EPYC).", "The learned potential PET-OMat, screening and relaxations of candidate slabs, 3 runs (at most 96 atoms): from 29 s (1 face) to 57 s (8 faces) on 16 vCPUs (AMD EPYC), summing to 1.9 min.", "r²SCAN relaxation in a fixed cell, 5 runs (spin-polarised, cell with vacuum, 5 steps): from 15 s (12 atoms, 81 k-points) to 1.8 min (32 atoms, 36 k-points) on 16 vCPUs, summing to 4.3 min.", "r²SCAN single point, 7 runs (spin-polarised): from 30 s (8 atoms, 1,701 k-points) to 4.2 min (32 atoms, 81 k-points, cell with vacuum) on 16 vCPUs, summing to 12 min.", "r²SCAN single point, 3 runs (4 atoms, spin-polarised): from 56 s (3,211 k-points) to 4.3 min (3,510 k-points) on 4 vCPUs, summing to 7.6 min.", "Together these used 5.4 vCPU-hours.", "These runs were for 5 cuts of its faces together."]}}